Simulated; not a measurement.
{"material": "amorphous As₁₈Se₄₃S₃₉", "family": "selector and phase-change alloys", "design": {"base": "Se", "second": "As", "second_percent": 18, "third": "S", "third_percent": 39, "fourth": null, "fourth_percent": 0}, "nominal_atomic_percent": {"As": 18.0, "S": 39.0, "Se": 43.0}, "method": "One cell of this glass, which learned potentials quenched from the melt and DFT then relaxed. One cell's values scatter about the glass's. The melts were cooled under a load, which was chosen to bring six trial glasses near their measured densities. So fast a quench leaves more disorder than a real glass has, and the composition may really crystallise or unmix. VASP then calculated the cells in r²SCAN+rVV10 at one k-point, without spin. A cell counts as relaxed if no force is over 0.15 eV/Å. A learned potential proposes how the ions follow a strain or a field, and directions in which it slides are pinned. That can leave one cell's modulus a fifth too high. The moduli are Voigt's averages, an upper bound. Neighbours are counted within 0.4 Å of the sum of their covalent radii but not across four-membered rings, and their means are over the atoms. The mean bond length averages each kind of bond's median. The formation energy is from the elements' crystals and molecules, whose runs had their own cutoff and k-meshes, with no correction. The electrons' responses are plain r²SCAN's. The spectrum is of independent electrons on a finer mesh, with the empty bands raised by HSE06's shift. Tauc's line is fitted where α is 100,000 to 400,000 per cm. The index is at 1550 nm, from that spectrum alone. The index leaves out the defects' absorption, below the Tauc gap or under 0.25 eV in r²SCAN. A nearly gapless cell's index can be a fifth from the others'.", "check_against_measurements": {"summary": "Against measurements on chalcogenide films and glasses, this method's mean error, and its root-mean-square error in a change, were: density 3% low and 4% (32 cases, and 1 with no value); Young's modulus 14% low and 20% (32 cases); index 7% high and 11% (18 cases); dielectric constant κ 4% high and 24% (8 cases, and 2 with no value); Tauc gap 22% low and 29% (27 cases). Over amorphous materials of all sorts, they were 1% high and 2% for 50 bond lengths, and 1% high and 13% for 53 coordination numbers. Between like materials the Tauc gap did no better than predicting no change. There were too few cases to judge dielectric constant κ. No formation energy or thermal conductivity was compared.", "properties": {"density": {"bar": "met", "least_change_taken_as_resolved": "10%"}, "Young's modulus": {"bar": "missed, with an error in a change of 20%, against a bar of 13% and 44% for predicting no change", "least_change_taken_as_resolved": "22%"}, "refractive index": {"bar": "missed, with an error in a change of 11%, against a bar of 3.5% and 22% for predicting no change", "least_change_taken_as_resolved": "13%"}, "mean bond length": {"bar": "missed, with an error in a change of 2.7% among films, against a bar of 2% and 22% for predicting no change", "least_change_taken_as_resolved": "4%"}, "mean coordination number": {"bar": "missed, with an error in a change of 13% (15% among films), against a bar of 10% and 69% for predicting no change", "least_change_taken_as_resolved": "17%"}}, "failed": {"Tauc gap, between like materials": "an error in a change of 29%, against a bar of 9% and 24% for predicting no change"}}, "atoms_in_the_cell": {"As": 18, "S": 39, "Se": 43}, "density_g_per_cm3": 3.493, "youngs_modulus_gpa": 14.853, "mean_coordination": 2.18, "mean_bond_length_angstrom": 2.289, "formation_energy_ev_per_atom": 0.044, "bulk_modulus_gpa": 10.63, "shear_modulus_gpa": 5.861, "failures": [], "structure_from_the_learned_potential": {"cubic_cell_side_angstrom": 14.18, "positions_angstrom": {"As": [[13.354, 1.525, 0.097], [4.096, 9.435, 2.465], [6.663, 10.075, 10.926], [2.809, 3.849, 13.447], [1.543, 7.075, 8.96], [3.214, 0.042, 12.18], [4.396, 5.96, 10.26], [9.544, 11.856, 10.666], [4.893, 0.897, 7.514], [8.708, 7.751, 4.852], [0.808, 2.868, 6.991], [3.482, 9.783, 9.161], [13.392, 9.616, 9.452], [10.406, 13.887, 13.321], [13.619, 11.121, 6.27], [11.298, 3.677, 7.608], [5.744, 2.519, 12.254], [7.474, 5.399, 11.206]], "S": [[6.03, 2.191, 4.617], [13.657, 7.73, 8.262], [7.625, 11.59, 9.528], [4.934, 7.523, 3.342], [1.079, 10.083, 5.058], [0.264, 13.215, 5.759], [2.906, 8.298, 7.564], [1.061, 0.714, 3.078], [12.44, 3.403, 0.993], [4.876, 3.373, 14.179], [4.296, 8.821, 0.287], [12.007, 5.567, 11.975], [13.81, 0.149, 7.362], [0.932, 5.667, 4.739], [5.598, 8.966, 9.263], [0.907, 5.621, 1.181], [7.786, 3.412, 12.295], [3.23, 12.196, 4.179], [6.531, 0.554, 13.13], [4.243, 13.734, 3.518], [10.462, 1.623, 8.205], [11.703, 0.68, 3.927], [2.816, 5.786, 0.484], [2.338, 12.209, 12.637], [7.871, 7.613, 1.086], [9.533, 8.9, 12.367], [14.161, 2.223, 12.283], [11.188, 5.745, 3.408], [5.597, 6.376, 12.116], [8.811, 9.485, 6.3], [11.132, 13.79, 5.58], [1.373, 0.977, 8.107], [10.124, 4.258, 9.512], [0.518, 11.041, 8.224], [5.81, 0.709, 9.577], [8.35, 8.497, 10.743], [9.212, 12.137, 14.108], [11.362, 9.912, 8.442], [0.354, 10.572, 3.198]], "Se": [[0.897, 4.307, 2.971], [2.801, 4.308, 11.075], [2.964, 5.486, 5.536], [10.807, 6.219, 10.162], [9.27, 0.008, 11.207], [11.116, 11.001, 0.336], [6.643, 2.421, 6.768], [10.375, 3.865, 4.141], [4.912, 11.004, 0.03], [8.642, 11.1, 4.804], [10.978, 12.07, 8.701], [0.9, 9.144, 0.097], [8.213, 6.085, 6.497], [9.456, 0.803, 6.422], [3.789, 11.936, 6.467], [6.182, 4.592, 9.324], [6.081, 10.885, 2.096], [7.67, 4.304, 2.367], [4.604, 13.239, 10.434], [10.563, 3.213, 14.027], [5.64, 8.445, 5.279], [2.897, 1.367, 4.012], [10.807, 11.2, 3.897], [5.885, 6.675, 6.755], [11.114, 7.251, 5.028], [2.843, 4.102, 7.517], [12.829, 0.969, 11.023], [13.142, 8.755, 13.056], [5.812, 13.009, 6.595], [13.842, 6.675, 12.014], [1.417, 1.51, 0.989], [9.477, 1.322, 0.687], [2.201, 8.517, 10.827], [10.694, 9.624, 2.151], [6.717, 5.759, 0.804], [5.695, 4.144, 3.754], [9.558, 7.248, 13.853], [13.12, 13.027, 11.954], [4.713, 14.056, 14.119], [13.487, 3.775, 8.68], [0.93, 12.234, 10.93], [0.516, 8.499, 2.311], [12.369, 2.614, 4.712]]}}, "structure_relaxed_by_dft": {"cubic_cell_side_angstrom": 14.178, "positions_angstrom": {"As": [[13.463, 1.517, 0.093], [4.304, 9.411, 2.344], [6.772, 10.006, 11.008], [2.797, 3.829, 13.358], [1.551, 7.093, 8.912], [3.257, 0.019, 12.179], [4.415, 5.829, 10.195], [9.631, 11.917, 10.68], [4.874, 0.895, 7.633], [8.603, 7.932, 4.922], [0.668, 2.769, 6.839], [3.503, 9.806, 9.39], [13.372, 9.685, 9.45], [10.391, 13.895, 13.442], [13.78, 10.717, 6.172], [11.293, 3.773, 7.675], [5.801, 2.454, 12.334], [7.49, 5.391, 11.373]], "S": [[5.929, 2.206, 4.667], [13.623, 7.742, 8.327], [7.703, 11.532, 9.586], [5.214, 7.54, 3.249], [1.402, 9.864, 5.053], [14.094, 12.974, 5.524], [2.894, 8.466, 7.659], [1.098, 0.609, 3.044], [12.48, 3.313, 1.084], [4.833, 3.318, 0.016], [4.404, 8.775, 0.189], [12.103, 5.44, 12.138], [13.71, 14.107, 7.174], [0.528, 5.472, 4.657], [5.62, 8.976, 9.341], [0.895, 5.538, 1.051], [7.825, 3.399, 12.432], [3.342, 12.098, 4.189], [6.539, 0.456, 13.236], [4.303, 13.67, 3.542], [10.404, 1.709, 8.151], [11.718, 0.96, 3.862], [2.736, 5.862, 0.234], [2.314, 12.21, 12.617], [7.905, 7.628, 1.115], [9.589, 8.837, 12.381], [0.071, 2.222, 12.258], [11.045, 5.953, 3.339], [5.501, 6.307, 12.105], [8.747, 9.76, 6.274], [10.966, 14.029, 5.425], [1.288, 0.812, 7.818], [10.183, 4.264, 9.637], [0.523, 11.044, 8.183], [5.899, 0.691, 9.656], [8.411, 8.41, 10.757], [9.255, 12.049, 14.097], [11.341, 10.012, 8.402], [0.528, 10.411, 3.262]], "Se": [[1.092, 4.248, 2.869], [2.877, 4.086, 10.957], [2.302, 5.902, 5.857], [10.855, 6.18, 10.419], [9.289, 0.052, 11.287], [11.191, 10.969, 0.316], [6.474, 2.559, 6.84], [10.267, 4.067, 4.097], [4.807, 11.097, 0.01], [8.622, 11.239, 4.655], [10.97, 12.164, 8.652], [0.893, 9.166, 0.093], [8.17, 6.301, 6.619], [9.351, 1.064, 6.321], [3.861, 11.872, 6.479], [6.364, 4.597, 9.376], [6.246, 10.95, 1.909], [7.468, 4.313, 2.41], [4.732, 13.202, 10.511], [10.583, 3.182, 14.132], [5.491, 8.491, 5.292], [2.893, 1.261, 4.054], [10.83, 11.322, 3.849], [5.787, 6.733, 6.743], [11.007, 7.411, 5.015], [2.838, 3.858, 7.025], [12.863, 1.003, 11.008], [13.172, 8.633, 13.07], [5.823, 13.041, 6.649], [13.953, 6.549, 12.077], [1.518, 1.571, 1.023], [9.411, 1.329, 0.774], [2.204, 8.369, 10.91], [10.819, 9.646, 2.189], [6.685, 5.807, 0.789], [5.462, 4.124, 3.786], [9.611, 7.235, 13.931], [13.139, 13.044, 11.905], [4.687, 14.024, 0.029], [13.543, 3.769, 8.641], [0.927, 12.226, 10.896], [0.543, 8.371, 2.292], [12.289, 2.882, 4.72]]}}, "run_times": ["melt and quench on a learned NEP in LAMMPS, and an anneal on PET-MAD-S 1.6, 6 runs (100 atoms): 777 to 1,168 s each on 4 vCPUs (AMD EPYC, Intel Xeon).", "r²SCAN+rVV10 relaxation in VASP, 6 runs (100 atoms): 683 to 1,436 s each on 16 vCPUs (AMD EPYC).", "r²SCAN response to a field in VASP, 2 runs (100 atoms): 1,582 to 2,156 s each on 16 vCPUs (AMD EPYC, Intel Xeon).", "r²SCAN+rVV10 force constants in VASP, 2 runs (100 atoms): 381 to 795 s each on 16 vCPUs (AMD EPYC, Intel Xeon).", "r²SCAN+rVV10 elastic constants in VASP, 6 runs (100 atoms): 719 to 1,102 s each on 16 vCPUs (AMD EPYC, Intel Xeon).", "HSE06 levels in VASP, 4 runs (100 atoms): 162 to 1,691 s each on 16 vCPUs (AMD EPYC, Intel Xeon).", "r²SCAN optical spectrum in VASP, 4 runs (100 atoms): 502 to 792 s each on 16 vCPUs (AMD EPYC, Intel Xeon).", "r²SCAN response to a field in VASP, with no result, 2 runs: 100 to 162 s each on 16 vCPUs (AMD EPYC)."]}